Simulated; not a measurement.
{"formula": "KGaCr2O8", "space_group": "C2/m", "property": "lattice thermal conductivity", "of": {"temperature_K": 600}, "method": {"name": "the phonons' Boltzmann equation by relaxation times, with three-phonon and isotope scattering, and wave-like tunnelling between branches, on forces from r²SCAN", "program": "The DFT code and phono3py 4.13, with our own scripts for the force constants", "known_error": "In our tests near 300 K, some in PBEsol, crystals that were too anharmonic for this method or had imaginary modes came out at 0.3 to 4 times the measured value."}, "notes": ["The crystal is taken as perfectly ordered, and any mixing of its elements on one kind of site, as in a solid solution, would usually lower the conductivity, and greatly if their masses differ widely.", "An element's sites are numbered in the order in which the structure lists them.", "Wavevectors q are in the reciprocal axes of the conventional cell.", "The remaining notes are on the crystal's structure and ground state.", "In a chromate or an alkali metal's vanadate, the gap in r²SCAN can be too wide, as four were by 15 to 23% in our tests."], "caution": "Some of these results are doubtful; see the notes after them.", "structure": {"cell": {"a": 8.53, "b": 5.441, "c": 7.676, "beta": 95.2}, "sites": [["K", "2a", 0, 0, 0], ["Ga", "2c", 0, 0, 0.5], ["Cr", "4i", 0.3757, 0, 0.7038], ["O", "4i", 0.2288, 0, 0.552], ["O", "4i", 0.3165, 0, 0.8951], ["O", "8j", 0.0162, 0.2485, 0.3181]], "relaxed_in": "r²SCAN", "starting_structure": "a calculated one from the Materials Cloud three-dimensional crystals database, as copied in the data set Massive Atomic Diversity"}, "values": {"conductivity_W_per_m_K": null}, "ground_state": {"method": "r²SCAN", "program": "dft", "energy_above_hull_meV_per_atom": 0, "magnetic_order": "none"}, "notes_on_the_results": {"notes": ["The conductivity isn't settled, since the fitted force constants give imaginary phonons, among them one of 20i cm⁻¹ at q = (1, 0, 1/2) (in the Brillouin zone of C2/m), with 52% of its kinetic energy on O (43% on O3) and 41% on K, so the crystal may be unstable at 0 K in this method, though the error from the fit or the k-points can be as large in a soft mode.", "With the imaginary modes simply left out, phono3py gives 1.2 W/(m K) at 600 K, as a mean over directions, with principal values from 0.76 to 1.9. That is by relaxation times and tunnelling, and without four-phonon scattering. It may be far off, and counts as no value. In our test in DFT, five real crystals with modes of up to 110i cm⁻¹ came out at 0.3 to 1.9 times their measured conductivities.", "In its harmonic spectrum, by frozen waves, a mode at Γ or on the zone's boundary is too soft, beside the calculation's noise, to be sure of its frequency or that it's real."]}, "run_times": {"this_property": ["Drawing of randomly displaced supercells: 2 s on 4 vCPUs (AMD EPYC).", "r²SCAN single point, 62 runs: from 10 s (36 atoms, 6 k-points) to 24 s (60 atoms, 4 k-points) on 4 vCPUs (AMD EPYC), summing to 17 min.", "r²SCAN single point, 60 runs: from 6 s (48 atoms, 2×2×2 k-mesh) to 14 s (60 atoms, 2×2×2 k-mesh) on 16 vCPUs, summing to 9.5 min.", "r²SCAN DFPT permittivity and Born charges with their ground state (12 atoms, 96 k-points, further k-points of its own for the field's response): 11 s on 16 vCPUs (AMD EPYC).", "phono3py, harmonic phonons, after a fit of force constants to given forces (12 atoms, 630 q-points): 72 s on 16 vCPUs (AMD EPYC).", "phono3py, phonon Boltzmann transport by relaxation times with three-phonon scattering, after a fit of force constants to given forces (12 atoms, 630 q-points): 3.4 min on 16 vCPUs (AMD EPYC).", "Together these used 5.0 vCPU-hours."]}}